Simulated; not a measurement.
{"formula": "Co2Ga", "space_group": "I4/mmm", "property": "Bader charges", "method": {"name": "r²SCAN, with Bader's analysis of the density", "program": "our DFT code", "known_error": "In our tests on over 100 crystals, our DFT code's and VASP's mean charges of an element differed by 0.01 e in the median, and by about 0.3 e at most, in perchlorates, where our DFT code's match a calculation with all the electrons."}, "notes": ["A Bader charge is not an oxidation state: in a salt it's usually smaller, and in an alloy it also counts how the atoms share the space.", "Our own script averages the atoms' charges, and gives any maximum of the density on a bond between two like atoms of a non-metal or metalloid to those atoms.", "Electrons between the atoms, as in an electride, count as an atom's unless the density has a maximum there.", "The remaining notes are on the crystal's structure and ground state.", "r²SCAN puts the magnetic metals Cr, Fe and Co too low in energy beside many of their compounds, so one that has been made can seem unstable, most of all where that element is among its competing phases.", "r²SCAN can give a metal moments that are too large, or that the real one lacks, and can choose the wrong order."], "structure": {"cell": {"a": 2.902, "c": 8.36}, "sites": [["Co", "4e", 0, 0, 0.3259], ["Ga", "2a", 0, 0, 0]], "relaxed_in": "r²SCAN", "starting_structure": "a calculated one from the Alexandria database"}, "values": {"mean_charges_e": {"Co": -0.11, "Ga": 0.21}, "mean_basin_volumes_Å3": {"Co": 11.6, "Ga": 12.1}}, "ground_state": {"method": "r²SCAN", "program": "our DFT code", "energy_above_hull_meV_per_atom": 59, "magnetic_order": "ferromagnetic"}, "run_times": {"this_property": ["Our DFT code, r²SCAN single point with Bader charges (3 atoms, 6,561 k-points, spin-polarised): 56 s on 4 vCPUs (AMD EPYC)."]}}